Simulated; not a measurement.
{"formula": "CaMnNb2N4", "space_group": "Cmcm", "property": "band gap", "method": {"name": "HSE06, without phonons or spin–orbit coupling", "program": "dft", "known_error": "In our tests HSE06 left no gap in two magnets that are measured to have one of about 1 eV or more."}, "notes": ["The calculation keeps the crystal's symmetry, so it could miss a gap that needs orbitals or charges to order, or atoms to pair.", "The remaining notes are on the crystal's structure and ground state.", "A non-collinear magnetic order, of which none was calculated, may be lower.", "r²SCAN can give a metal moments that are too large, or that the real one lacks, and can choose the wrong order."], "caution": "The crystal's structure or ground state is in some doubt; see the notes after the results.", "values": {"band_gap_eV": 0.0}, "structure": {"cell": {"a": 3.135, "b": 10.744, "c": 10.925}, "sites": [["Ca", "4c", 0, 0.1019, 0.25], ["Mn", "4c", 0, 0.8341, 0.25], ["Nb", "8f", 0, 0.3696, 0.0458], ["N", "4a", 0, 0, 0], ["N", "4c", 0, 0.4377, 0.25], ["N", "8f", 0, 0.2722, 0.6109]], "relaxed_in": "r²SCAN", "starting_structure": "a calculated one from the Alexandria database"}, "ground_state": {"method": "r²SCAN", "program": "dft", "energy_above_hull_meV_per_atom": 59, "band_gap_eV": 0.0, "magnetic_order": "antiferromagnetic"}, "notes_on_the_results": {"notes": ["The valence and conduction bands overlap, by at least 0.05 eV.", "The remaining notes are on the crystal's structure and ground state.", "In its magnetic order, a distortion strains the crystal by up to 0.3% and shifts atoms by up to 0.06 Å, which is averaged out in the structure that is given.", "The ground state's bands, in r²SCAN, touch or overlap only slightly, and that functional can close a real gap."]}, "run_times": {"this_property": ["HSE06 single point with band energies, 2 runs (32 atoms, 40 k-points, bands at 9 k-points, spin-polarised): 59 to 64 s each on 32 vCPUs (AMD EPYC).", "PBEsol+U single point, 2 runs (32 atoms, 8 k-points, spin-polarised): 33 to 50 s each on 4 vCPUs (Intel Xeon).", "PBEsol+U search for the lowest filling of the orbitals (32 atoms, 8 k-points, spin-polarised, light settings): 9.8 min on 4 vCPUs (Intel Xeon).", "Together these used 1.8 vCPU-hours."]}}